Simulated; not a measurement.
{"subject": "Diffusion of one Co adatom on Al(111) with Si in a quarter of its top layer", "series": ["Adatoms on Al(111) with Si in a quarter of its top layer, in which the adatom changes", "Co adatoms on Al(111), with a solute in a quarter of its top layer, in which the solute changes"], "substrate": "The cell has Al₆₀Si₄ and one adatom, in 11.28 × 11.28 Å at 60°, and is 22.4 Å high. It was cut from the fcc crystal (a = 3.990 Å in r²SCAN+rVV10), with close-packed rows along x, and its lowest 32 atoms are held. The added element's arrangement is a chosen model, p(2×2), and wasn't compared with others, such as mixed, clustered or misfitted ones. The clean slab was relaxed in each semilocal method, also from one random shake, which found nothing lower by over 0.02 eV. No other reconstruction was tried, whatever the real face does.", "method": {"r²SCAN+rVV10": "Plane-wave PAW in the DFT code, with a cutoff of 510 eV (the middle of a smooth one), 3 × 3 k-points centred on Γ, Gaussian smearing of 0.15 eV extrapolated to zero, and a dipole correction. Spin is collinear, with a free moment. Each site and saddle is converged to 0.03 eV/Å on DFT's own forces, and each saddle's DFT curvature along its path is negative or nearly zero, unless a doubt says otherwise. Forces had an SCF tolerance of 1e-6 eV an atom, which is looser than the default. Each energy had the default, and the program's search for lower electronic states.", "PBEsol": "Converged in the same way at its own lattice constant (+0.6%), with a cutoff of 420 eV. Its points began at r²SCAN+rVV10's, and it had no search of its own for other sites or paths.", "RPBE": "Converged in the same way at its own lattice constant (+1.9%), with a cutoff of 420 eV. Its points began at r²SCAN+rVV10's, and it had no search of its own for other sites or paths.", "search": "The learned potential PET-OMat-S v1.0.0, corrected to this case's 43 r²SCAN+rVV10 points, proposed the structures. From 9 unlike places it found 2 sites and traced 4 paths between sites, and 1 exchange with one surface atom, of which DFT followed the lowest if it came within about 0.6 eV of the hops. Every energy here is DFT's, but which sites a saddle joins, and the stability of each point in other directions, rest on that corrected potential.", "left_out": "The energies have no zero-point or thermal part, and no spin–orbit coupling. The cell is neutral, and the surface has no defects but those named."}, "known_errors": ["No measurement on a strained, capped, alloyed or partly covered metal was compared. Against 87 measured barriers on flat faces, mostly of metals, r²SCAN+rVV10's median error is 26% (0.08 eV), more often too high than too low, which misses our mark of 20%. Between cases that share an adatom or a substrate and differ by over 0.1 eV, it has the right order in 169 of 186 pairs, with a mean error of 47% of the mean difference. The measurements have errors too, and those of different laboratories sometimes differ severalfold. On the 67 that all three have, the median errors are 25% in r²SCAN+rVV10, 26% in PBEsol and 19% in RPBE.", "Against 26 measured adsorption energies of metal atoms, nearly all on metals, r²SCAN+rVV10's median error is 26% (0.53 eV; always guessing the measured median gives 15%), and it binds too strongly in 21. That misses our mark of 10%.", "A harder search from other starts, begun on another potential, was made for 24 random cases of this sort. It changed none of 31 barriers by over 0.03 eV, and 2 more had a value in only one of the searches. Rearranged structures are only met by chance, and it met one over 0.1 eV below the usual search's lowest in 1 of those cases. In one its lowest site was 1.6 eV (20%) higher.", "In 15 random cases on flat metals, two more layers with a finer k-mesh and more vacuum changed barriers by a mean of 0.01 eV (2% of their mean size) and at most 0.03 eV, and adsorption energies by a mean of 0.04 eV (1% or less of their mean size) and at most 0.14 eV. In 1 case the larger cell gave no barrier. In one more the two cells' lowest sites were unlike structures, 2.8 eV apart.", "In 11 random cases on flat metals, a wider cell changed barriers by a mean of 0.01 eV (3% of their mean size) and at most 0.07 eV, and adsorption energies by a mean of 0.04 eV (1% of their mean size) and at most 0.11 eV. In one more the two cells' lowest sites were unlike structures, 1.1 eV apart."], "meanings": "An adsorption energy is from the clean slab and the free atom, and is negative where the atom binds. A barrier for hopping is the highest saddle on the lowest route that was found from the adatom's lowest site to a copy of it, less that site's energy. A structure counts as rearranged, and not as a site, if an atom of the slab has left its place, or if the adatom lies over 2 Å below where it would touch the slab from above (by covalent radii). In an exchange the adatom takes a surface atom's place, and that atom becomes the adatom. Its barrier also counts from the lowest site.", "doubts": ["Some of these results are doubtful; see the notes after them."], "energies_eV": {"barrier for hopping, in the easiest direction": {"r²SCAN+rVV10": 1.045, "PBEsol": 1.384, "RPBE": 1.22}, "barrier for exchange with a surface atom": {"r²SCAN+rVV10": 0.038, "PBEsol": 0.024, "RPBE": 0.02}, "adsorption energy": {"r²SCAN+rVV10": -4.112, "PBEsol": -5.569, "RPBE": -4.267}, "energy after an exchange, from the adatom's lowest site": {"r²SCAN+rVV10": -1.349}, "adsorption energy in the rearranged structure": {"r²SCAN+rVV10": -5.161}}, "agreement_between_methods": ["The barrier for hopping spans 0.339 eV among these 3 methods, or 28% of their mean size.", "The adsorption energy spans 1.457 eV among these 3 methods, or 31% of their mean size.", "Of the easiest hop and exchange, exchange is lower in r²SCAN+rVV10, PBEsol and RPBE.", "They agree on the sign of each energy that more than one of them gives."], "rates_per_second": {"about": "At 25, 100, 250 and 400 °C, for crossing one copy of that saddle from the site that its barrier counts from, by transition-state theory with no tunnelling or recrossing. The prefactors haven't been checked against measurements, and an error of 0.1 eV in a barrier changes a rate 49-fold at 25 °C and 5.6-fold at 400 °C.", "hopping, in the easiest direction": {"prefactor": "6.2e12, 7.8e12, 1.1e13, 1.4e13 (assumed to be kT/h, so these rates may be tenfold off or more)", "r²SCAN+rVV10": "1.3e-5, 6.0e-2, 9.3e2, 2.1e5", "PBEsol": "2.5e-11, 1.6e-6, 5.1e-1, 6.1e2", "RPBE": "1.5e-8, 2.6e-4, 1.9e1, 1.0e4", "fastest_over_slowest": "5.4e5, 3.8e4, 1.8e3, 3.5e2"}, "exchange with a surface atom": {"prefactor": "6.2e12, 7.8e12, 1.1e13, 1.4e13 (assumed to be kT/h, so these rates may be tenfold off or more)", "note": "The barrier is under 3 kT from 25 °C in r²SCAN+rVV10, PBEsol and RPBE. The motion is then no longer by separate hops, and the rate is only a scale.", "r²SCAN+rVV10": "1.4e12, 2.4e12, 4.7e12, 7.3e12", "PBEsol": "2.4e12, 3.7e12, 6.4e12, 9.3e12", "RPBE": "2.9e12, 4.2e12, 7.0e12, 9.9e12", "fastest_over_slowest": "2, 1.8, 1.5, 1.4"}}, "routes_in_r²SCAN+rVV10": {"barrier for hopping, in the easiest direction": "Routes of this height span the whole plane. On the corrected potential one of them has 3 moves, of 2.1, 1.8 and 2.0 Å, and advances by (2.8, -4.9) Å.", "barrier for exchange with a surface atom": "On the corrected potential the Si atom that is pushed out ends 1.9 Å from where the adatom was."}, "sites_and_saddles_in_r²SCAN+rVV10": {"lowest site": {"nearest_neighbours_A": "1 Si at 2.11, 2 Al at 2.27, 1 Al at 2.42, 2 Al at 2.54", "height_over_the_clean_slab's_outermost_atom_A": 0.64, "most_displaced_atom_of_the_slab": "Si, by 0.76 Å", "adatom's_Hirshfeld_moment_muB": 0.0, "change_in_the_work_function_eV": 0.06, "atoms_around_the_adatom_A": "Co 0.00 0.00 0.00; Si 0.00 -1.97 -0.77; Al -1.46 1.71 -0.33; Al 1.45 1.71 -0.33; Al 0.00 0.39 -2.39; Al 2.33 -0.88 -0.49; Al -2.33 -0.89 -0.50; Al -1.42 -2.06 -2.95; Al 1.43 -2.05 -2.95; Al -2.75 0.44 -2.94; Al 2.76 0.44 -2.94; Al 0.00 4.10 -0.64"}, "saddle of the hop": {"energy_over_the_lowest_site_eV": 1.045, "place": "an hcp hollow (above an atom of the second layer)", "nearest_neighbours_A": "3 Al at 2.39", "height_over_the_clean_slab's_outermost_atom_A": 1.7, "most_displaced_atom_of_the_slab": "Al, by 0.15 Å", "adatom's_Hirshfeld_moment_muB": 1.89, "cell's_moment_muB": 1.79, "change_in_the_work_function_eV": -0.19, "adatom's_rough_share_of_the_motion_along_the_path": 0.34, "atoms_around_the_adatom_A": "Co 0.00 0.00 0.00; Al 1.47 0.85 -1.67; Al -1.52 0.79 -1.67; Al -0.08 -1.71 -1.67; Si -0.06 3.23 -1.85; Si 2.77 -1.67 -1.85; Si -2.96 -1.71 -1.87; Al -0.06 -0.03 -3.99"}, "saddle of the exchange": {"energy_over_the_lowest_site_eV": 0.038, "nearest_neighbours_A": "1 Si at 2.11, 2 Al at 2.26, 1 Al at 2.39, 1 Al at 2.49, 1 Al at 2.51", "height_over_the_clean_slab's_outermost_atom_A": 0.41, "most_displaced_atom_of_the_slab": "Si, by 1.02 Å, with its neighbours 1 Co at 2.11, 2 Al at 2.42 Å", "adatom's_Hirshfeld_moment_muB": 0.0, "change_in_the_work_function_eV": 0.08, "adatom's_rough_share_of_the_motion_along_the_path": 0.26, "atoms_around_the_adatom_A": "Co 0.00 0.00 0.00; Si 1.81 1.05 -0.23; Al -2.22 0.40 -0.16; Al -0.80 -2.11 -0.15; Al -0.43 -0.25 -2.34; Al 1.89 -1.59 -0.31; Al -0.42 2.45 -0.31; Al 1.03 2.19 -2.67; Al 2.42 -0.21 -2.67; Al -1.84 2.13 -2.73; Al 0.93 -2.67 -2.73; Al -3.59 -2.05 -0.43"}, "end of the exchange": {"energy_over_the_lowest_site_eV": -1.349, "nearest_neighbours_A": "1 Si at 2.22, 2 Al at 2.37, 2 Al at 2.38, 2 Al at 2.54, 1 Al at 2.56", "height_over_the_clean_slab's_outermost_atom_A": -0.5, "most_displaced_atom_of_the_slab": "Si, by 1.49 Å, with its neighbours 1 Co at 2.22, 2 Al at 2.49 Å", "place": "in the place of the atom that it pushed out", "adatom's_Hirshfeld_moment_muB": 0.0, "change_in_the_work_function_eV": 0.04, "atoms_around_the_adatom_A": "Co 0.00 0.00 0.00; Si 0.00 1.69 1.44; Al 1.43 -0.16 -1.89; Al -1.43 -0.16 -1.89; Al -1.40 -1.86 0.49; Al 1.40 -1.86 0.49; Al -2.38 0.76 0.46; Al 2.38 0.76 0.46; Al 0.00 2.19 -1.33; Al 0.00 -2.58 -1.81; Al 1.51 3.52 0.68; Al -1.50 3.52 0.68; Al 2.77 2.36 -1.81; Al -2.77 2.36 -1.82; Al 0.00 -0.94 -4.09"}, "other site 1": {"energy_over_the_lowest_site_eV": 0.842, "place": "0.2 Å from a bridge", "nearest_neighbours_A": "2 Al at 2.24, 1 Si at 2.38, 1 Al at 2.61", "height_over_the_clean_slab's_outermost_atom_A": 1.34, "most_displaced_atom_of_the_slab": "Al, by 0.36 Å", "adatom's_Hirshfeld_moment_muB": 1.43, "cell's_moment_muB": 1.41, "change_in_the_work_function_eV": -0.07, "atoms_around_the_adatom_A": "Co 0.00 0.00 0.00; Al 1.76 -0.25 -1.37; Al -1.76 -0.25 -1.37; Si 0.00 2.00 -1.29; Al 0.00 -2.36 -1.11; Al 0.00 -1.00 -3.62; Al -2.92 2.31 -1.33; Al 2.92 2.31 -1.33; Al -1.42 1.43 -3.59; Al 1.42 1.43 -3.59"}, "rearranged structure": {"energy_over_the_lowest_site_eV": -1.048, "place": "beneath the surface", "nearest_neighbours_A": "1 Si at 2.27, 1 Al at 2.32, 1 Al at 2.34, 1 Al at 2.36, 1 Al at 2.37, 1 Al at 2.56, 1 Al at 2.64, 1 Al at 2.66", "height_over_the_clean_slab's_outermost_atom_A": -0.54, "most_displaced_atom_of_the_slab": "Al, by 1.36 Å, with its neighbours 1 Co at 2.34, 1 Si at 2.53, 1 Al at 2.58 Å", "adatom's_Hirshfeld_moment_muB": 0.0, "change_in_the_work_function_eV": -0.03, "atoms_around_the_adatom_A": "Co 0.00 0.00 0.00; Si 0.77 2.10 0.41; Al 2.21 -0.41 0.57; Al -1.52 -0.91 1.52; Al 0.72 -1.25 -1.87; Al -0.73 1.23 -1.88; Al -1.90 1.65 0.48; Al 0.43 -2.56 0.46; Al -2.01 -1.14 -1.32; Al 2.08 1.19 -1.73; Si -2.38 -3.06 0.51; Al -3.90 -0.32 0.70; Al 0.68 0.40 -4.05; Al 0.70 3.68 -1.76; Al -3.57 1.19 -1.73; Al -0.77 -3.67 -1.77; Al 3.54 -1.21 -1.79; Al 3.56 2.11 0.53"}}, "clean_surface": {"work_function_eV": {"r²SCAN+rVV10": 4.18, "PBEsol": 4.13, "RPBE": 3.98}}, "free_atom": {"moment_muB": {"r²SCAN+rVV10": 3.0, "PBEsol": 3.0, "RPBE": 3.0}}, "notes_on_the_results": {"doubts": ["The search met a structure in which the atom has gone beneath the surface, or displaced or reacted with its atoms, and which is 1.05 eV lower in r²SCAN+rVV10. So any barriers are those of a metastable adatom, and the barrier to that structure, which wasn't calculated, may be lower.", "At the lowest site the atom lies at least partly within the top layer, so it is no ordinary adatom, and a hop's barrier includes its climb out."]}, "run_times": ["r²SCAN+rVV10 relaxation of a bulk metal in the DFT code (1 atoms): 7 s on 8 vCPUs (AMD EPYC).", "r²SCAN+rVV10 relaxation of a clean slab (64 atoms): 75 s on 16 vCPUs (AMD EPYC).", "search for sites and paths on the learned potential PET-OMat-S v1.0.0 (65 atoms): 403 s on 8 vCPUs (AMD EPYC).", "r²SCAN+rVV10 single points that steer the search in the DFT code, 7 runs (65 atoms): 12 to 18 s each on one H100.", "search for sites and paths on the learned potential PET-OMat-S v1.0.0, corrected to the DFT points so far, 4 runs (65 atoms): 161 to 250 s each on 8 vCPUs (AMD EPYC).", "r²SCAN+rVV10 points that settle a minimum, and its search for lower states, in the DFT code, 4 runs (65 atoms): 29 to 38 s each on one H100.", "r²SCAN+rVV10 points that settle a saddle, and its search for lower states, in the DFT code, 3 runs (65 atoms): 37 to 212 s each on one H100.", "r²SCAN+rVV10 single point of a clean slab, with the search for lower states, in the DFT code (64 atoms): 16 s on one H100.", "r²SCAN+rVV10 states of a free atom in the DFT code (1 atoms): 152 s on 8 vCPUs (AMD EPYC).", "PBEsol relaxation of a bulk metal in the DFT code (1 atoms): 5 s on 8 vCPUs (AMD EPYC).", "PBEsol relaxation of a clean slab, 2 runs (64 atoms): 8 to 46 s each on 16 vCPUs (AMD EPYC).", "PBEsol single point of a clean slab, with the search for lower states, in the DFT code (64 atoms): 115 s on 16 vCPUs (Intel Xeon).", "PBEsol states of a free atom in the DFT code (1 atoms): 26 s on 8 vCPUs (AMD EPYC).", "PBEsol points that settle a minimum, and its search for lower states, in the DFT code (65 atoms): 23 s on one H100.", "PBEsol points that settle a saddle, and its search for lower states, in the DFT code, 2 runs (65 atoms): 26 to 36 s each on one H100.", "RPBE relaxation of a bulk metal in the DFT code (1 atoms): 6 s on 8 vCPUs (AMD EPYC).", "RPBE relaxation of a clean slab, 2 runs (64 atoms): 19 to 158 s each on 16 vCPUs (Intel Xeon).", "RPBE single point of a clean slab, with the search for lower states, in the DFT code (64 atoms): 140 s on 16 vCPUs (Intel Xeon).", "RPBE states of a free atom in the DFT code (1 atoms): 30 s on 8 vCPUs (AMD EPYC).", "RPBE points that settle a minimum, and its search for lower states, in the DFT code (65 atoms): 31 s on one H100.", "RPBE points that settle a saddle, and its search for lower states, in the DFT code, 2 runs (65 atoms): 35 to 37 s each on one H100."]}